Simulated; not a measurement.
{"formula": "MnAuSe2", "space_group": "Ibam", "property": "electric field gradients and quadrupole couplings", "method": {"name": "r²SCAN+rVV10", "program": "dft", "known_error": "These runs use the DFT code's usual PAW data, as the ground state did."}, "notes": ["The gradients are for atoms at rest. Vzz is the tensor's principal value of largest size. A coupling is the size of eQVzz/h, for the isotope's tabulated quadrupole moment Q (Stone, IAEA, INDC(NDS)-0833, 2021).", "Spin–orbit coupling is left out, which can move the gradients at and beside Au. In our tests it moved some heavy elements' by next to nothing, and Bi's in Bi₂Se₃ by over half.", "The gradients are those of the magnetic state, whose order, uneven filling of the orbitals or slight distortion can give a site a gradient or an asymmetry that the structure's symmetry forbids. Where it makes a site's atoms differ, the largest is given. An NQR line leaves out the hyperfine field of that order, which would split it.", "The remaining notes are on the crystal's structure and ground state.", "Without a U, r²SCAN+rVV10 can turn an insulating sulfide or selenide with moments into a metal, as r²SCAN did GaV₄S₈ in our tests, though most such metals had no gap in HSE06 either.", "r²SCAN+rVV10 can give a metal moments that are too large, or that the real one lacks, and can choose the wrong order."], "caution": "Some of these results are doubtful; see the notes after them.", "values": {"sites": {"Mn": {"Vzz_1e21_V_per_m2": 3.49, "asymmetry": 0.97, "isotope": "55Mn", "quadrupole_coupling_size_MHz": 27.8, "highest_NQR_line_MHz": 7.4}, "Au": {"Vzz_1e21_V_per_m2": -40.0, "asymmetry": 0.37, "Vzz_axis": "towards a neighbouring Se", "isotope": "197Au", "quadrupole_coupling_size_MHz": 529, "highest_NQR_line_MHz": 270}, "Se": {"Vzz_1e21_V_per_m2": 12.0, "asymmetry": 0.05}}}, "structure": {"cell": {"a": 5.317, "b": 11.344, "c": 6.151}, "sites": [["Mn", "4a", 0, 0, 0.25], ["Au", "4d", 0.5, 0, 0], ["Se", "8j", 0.1606, 0.1473, 0]], "relaxed_in": "r²SCAN+rVV10", "starting_structure": "a calculated one from the Alexandria database"}, "ground_state": {"method": "r²SCAN+rVV10", "program": "dft", "energy_above_hull_meV_per_atom": 79, "magnetic_order": "antiferromagnetic"}, "notes_on_the_results": {"notes": ["By Löwdin's projections in the DFT code, Au's d orbitals hold 9.68 electrons, and dxy + dx²−y² − (dxz + dyz)/2 − dz² is +0.20, with z along the axis of Vzz. These counts move charge from anions to cations, so they compare only between sites with like neighbours, and to about 0.03 electron. A positive imbalance makes Vzz more positive, but uneven p orbitals, which aren't counted, often outweigh it.", "The gradient at Au is less sure than the known error says. Those of linear gold(I) were 11 to 38% too small, and those of square-planar gold(III) up to 1.9 mm/s off, most of all where the measured one is near zero.", "At Mn and Se, a coarser mesh of k-points may change the gradient by up to a quarter, or by 0.04 × 10²¹ V/m² where it is small.", "Where the asymmetry is near 1, Vzz's sign and axis say little.", "The remaining notes are on the crystal's structure and ground state.", "The crystal's relaxation began in space group C2/c with 8 atoms in the primitive cell, and ended within 0.03 Å of the higher symmetry of space group Ibam."]}, "run_times": {"this_property": ["r²SCAN+rVV10 single point with electric field gradients (16 atoms, 504 k-points, spin-polarised): 97 s on 16 vCPUs (Intel Xeon).", "r²SCAN+rVV10 single point with electric field gradients on a coarser k-mesh as a check (16 atoms, 252 k-points, spin-polarised): 84 s on 16 vCPUs (Intel Xeon).", "r²SCAN+rVV10 single point (16 atoms, 252 k-points, spin-polarised): 86 s on 16 vCPUs (AMD EPYC).", "Together these used 71 vCPU-minutes."]}}